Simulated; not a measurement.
{"material": "amorphous SiO₂/largely crystalline HfO₂ with an oxide layer of 50% Ca and 50% Sr", "family": "dipole layers between amorphous silica and largely crystalline hafnia", "design": {"dopant": "Sr", "codopant": "Ca", "share": 50}, "added_cations_1e14_per_cm2": {"Ca": 3.63, "Sr": 3.63}, "method": "Learned potentials made this structure. NEP89 quenched the two films, and PET-MAD relaxed them, and then, with every mass set to 25 u, melted the middle of the stack at 5000 K, held it at 3200 K for 4.5 ps, cooled it to 1400 K in 9 ps and then to 100 K, and relaxed it. r²SCAN at 500 eV (PAW, Γ point, dipole correction) then relaxed it for up to 12 steps, towards 0.12 eV/Å. Atoms tagged 0 stayed where the potentials put them, and those tagged 2 moved as one body. The undoped stacks' and crystalline oxides' values were calculated beforehand in the DFT code, with the same PAW files. A threshold shift is the vacuum step of a blank, which is the same stack with a layer of HfO₂, less this stack's.", "check_against_measurements": "This method missed its check: for six elements, differences between mean shifts were 0.32 V off, where 0.25 was allowed and predicting no change gives 0.44. That supports a large change's direction, and not its size. The other quantities are unchecked. No measured shift was compared for Ca. Measured with Sr alone, in other stacks: the most negative of five caps of unknown dose (Kirsch et al., Applied Physics Letters, 2008), whose shifts were 0.25 to 0.6 V in size (Sivasubramani et al., VLSI Symposium 2007).", "limits": "There is no silicon channel, gate metal or fixed charge, and the layer was put at the interface by hand. The potentials have no explicit long-range electrostatics. PET-MAD's energies favour large dipoles more than r²SCAN's do, so it probably exaggerates differences between layers. The slab's free faces can set its gap. The melt's height is fixed by an assumed volume for each oxide, which the added thickness mostly repeats.", "note": "This is one small glass. Its step scatters from glass to glass by 0.6 to 1.2 V, depending on the layer, so only the mean of many is a prediction. A state's shares are as the DFT code divides it among the atoms, and another division would give other shares.", "zero_of_the_shifts": "The blank only adds HfO₂ to HfO₂, which should shift nothing, yet its vacuum step lies 0.26 ± 0.05 V from that of the stack with no layer, for an unknown cause. So the zero of these shifts is unsure by about that much, and those from the blank were mostly more negative than the measured ones.", "threshold_shift_of_all_cells_V": {"mean": -1.178, "standard_error": 0.075, "cells": 127, "mean_from_the_stack_with_no_layer": -0.917}, "r2SCAN": {"vacuum_step_hafnia_less_silica_eV": -0.082, "slab_gap_eV": 3.932, "highest_filled_state_shares": {"O": 0.96, "Si": 0.0, "Hf": 0.04, "Sr": 0.0, "Ca": 0.0}, "lowest_empty_state_shares": {"O": 0.66, "Si": 0.15, "Hf": 0.05, "Sr": 0.06, "Ca": 0.07}, "threshold_shift_V": -1.3, "largest_force_left_eV_per_angstrom": 0.09, "dopants": {"Ca": {"effective_coordination_number": 4.8, "oxygen_bond_angstrom": 2.338, "share_of_its_oxygens_on_Si": 0.45, "share_of_its_oxygens_on_Hf": 0.75}, "Sr": {"effective_coordination_number": 4.99, "oxygen_bond_angstrom": 2.497, "share_of_its_oxygens_on_Si": 0.6, "share_of_its_oxygens_on_Hf": 0.5}}, "Si_O_Si_bridges": 41, "oxygens_on_one_Si": 14, "O_O_bonds": 0}, "structure_from_the_learned_potentials": {"cell_angstrom": [10.5, 10.5, 29.0], "elements": "O O O O O O O O Si O Si O O O Si O Si O O Si O Si O O Si Si Si O O O Si O O O Si O Si O O O Si O O O O O O O O Si Si Si Si O Si O O O O Si O O Si O Si O Si O O O Si Si Hf O O Hf Hf O O O O Hf O O O O O Hf O Hf O O O O Hf O O Hf O Hf O Hf O O O O O O Hf O O O O Hf Hf Hf O Hf O O Hf O O O Hf O Hf O O O Hf Hf O O Hf O Hf O O O Hf O Hf O Sr O Ca O Sr O O Ca Sr O Sr O Ca O Ca O", "tags": "0010101011011011001010000001111001010101011010001010001011110011101010112121222212122121111211212112121222112222121121221121221221221121111212111111111111111111", "positions_angstrom": [[5.346, 7.885, 5.726], [6.791, 5.822, 6.127], [6.66, 8.676, 9.709], [0.037, 2.566, 6.942], [7.98, 7.252, 11.686], [3.437, 4.273, 8.361], [9.764, 5.736, 17.568], [1.665, 0.792, 5.974], [4.327, 7.058, 12.501], [7.22, 0.48, 10.906], [1.586, 2.216, 6.736], [7.144, 5.181, 10.056], [1.336, 9.438, 10.533], [2.336, 8.826, 7.472], [7.574, 10.081, 9.564], [1.619, 3.171, 10.161], [7.77, 0.373, 6.575], [4.191, 5.452, 6.103], [6.571, 2.377, 12.799], [1.474, 7.513, 7.949], [4.808, 0.604, 11.875], [8.383, 5.905, 6.396], [7.542, 0.557, 8.17], [5.347, 9.317, 7.923], [9.937, 8.491, 6.186], [5.214, 8.133, 9.037], [2.143, 9.734, 6.111], [0.476, 3.235, 12.463], [2.841, 7.521, 11.895], [9.158, 9.656, 9.713], [10.284, 9.942, 10.849], [5.153, 6.782, 8.122], [8.458, 3.424, 8.262], [3.796, 2.889, 12.858], [2.932, 2.97, 9.176], [2.234, 1.232, 11.769], [5.375, 6.476, 6.525], [8.615, 8.0, 14.165], [8.534, 5.994, 8.021], [4.964, 8.196, 13.443], [9.028, 3.075, 6.764], [6.612, 10.333, 13.529], [9.674, 4.803, 10.222], [8.937, 9.77, 6.276], [0.896, 4.378, 16.065], [9.098, 7.178, 5.65], [3.725, 9.862, 5.67], [1.899, 6.135, 7.169], [9.844, 9.146, 12.182], [8.52, 4.809, 9.132], [9.219, 7.698, 12.72], [2.922, 4.879, 6.93], [5.168, 9.394, 6.294], [10.449, 7.977, 7.641], [5.478, 9.467, 14.411], [0.84, 8.941, 5.407], [3.925, 8.61, 9.896], [10.352, 1.068, 10.974], [6.322, 8.808, 15.616], [0.957, 2.189, 11.38], [6.382, 10.398, 5.861], [2.355, 1.893, 8.123], [2.473, 8.308, 10.501], [4.066, 2.45, 10.201], [6.383, 0.852, 12.257], [8.192, 1.866, 6.067], [3.743, 1.78, 11.675], [2.261, 3.598, 6.138], [1.785, 7.172, 9.515], [8.988, 4.465, 5.912], [10.328, 5.648, 15.966], [6.897, 6.113, 11.358], [4.083, 2.299, 23.168], [1.138, 0.303, 16.161], [2.794, 4.052, 23.538], [5.641, 7.787, 17.916], [1.418, 4.051, 22.068], [0.296, 9.301, 21.771], [8.075, 5.794, 21.577], [8.07, 9.296, 21.576], [4.198, 10.32, 14.878], [4.08, 9.299, 23.168], [9.103, 5.286, 15.009], [5.549, 5.8, 21.77], [5.234, 7.549, 23.589], [1.692, 4.006, 19.942], [2.822, 9.299, 21.585], [5.348, 3.941, 13.46], [4.355, 7.041, 16.562], [0.51, 3.949, 18.21], [6.968, 0.555, 19.998], [8.04, 7.548, 23.529], [4.43, 1.99, 17.705], [4.16, 4.185, 19.179], [1.417, 7.552, 22.07], [9.448, 7.421, 19.557], [2.789, 0.549, 23.539], [3.134, 9.33, 19.512], [4.243, 7.468, 19.401], [4.086, 5.799, 23.166], [9.78, 9.226, 17.779], [6.669, 4.051, 22.063], [4.282, 0.588, 19.859], [10.48, 7.552, 23.593], [5.236, 4.05, 23.59], [2.792, 7.552, 23.541], [9.867, 2.258, 17.861], [1.868, 5.802, 18.031], [9.328, 9.299, 23.16], [2.826, 5.803, 21.584], [0.298, 2.302, 21.772], [5.544, 9.302, 21.773], [1.863, 2.368, 17.905], [9.33, 2.3, 23.161], [5.725, 0.571, 18.39], [0.538, 0.531, 18.065], [5.232, 0.551, 23.592], [3.2, 2.338, 19.404], [8.039, 0.552, 23.525], [10.479, 0.55, 23.589], [0.479, 7.504, 18.226], [4.421, 9.523, 17.85], [8.041, 4.053, 23.538], [6.876, 6.08, 17.694], [6.662, 0.551, 22.06], [8.072, 2.308, 21.577], [8.397, 9.256, 19.464], [0.301, 5.802, 21.777], [10.483, 4.049, 23.591], [1.748, 0.526, 19.801], [1.415, 0.551, 22.068], [9.33, 5.798, 23.163], [9.468, 0.495, 19.596], [9.452, 4.128, 19.521], [6.664, 7.551, 22.059], [6.911, 7.553, 19.883], [3.09, 5.798, 19.576], [1.803, 9.088, 18.032], [1.678, 7.535, 19.977], [2.824, 2.297, 21.586], [8.102, 5.776, 19.376], [5.546, 2.302, 21.772], [8.387, 2.28, 19.403], [6.966, 4.077, 19.85], [1.223, 5.376, 11.223], [0.746, 7.044, 15.982], [2.946, 5.572, 15.863], [5.121, 4.057, 15.357], [6.956, 6.491, 15.118], [7.036, 9.412, 17.976], [6.853, 5.19, 12.751], [2.753, 8.997, 16.054], [2.9, 1.843, 15.655], [5.353, 6.723, 11.244], [8.641, 9.789, 15.648], [7.124, 2.011, 17.859], [9.173, 4.44, 12.904], [10.269, 6.488, 12.649], [5.833, 3.863, 17.684], [4.079, 5.692, 13.33]]}, "structure_after_r2SCAN": {"cell_angstrom": [10.5, 10.5, 29.0], "elements": "O O O O O O O O Si O Si O O O Si O Si O O Si O Si O O Si Si Si O O O Si O O O Si O Si O O O Si O O O O O O O O Si Si Si Si O Si O O O O Si O O Si O Si O Si O O O Si Si Hf O O Hf Hf O O O O Hf O O O O O Hf O Hf O O O O Hf O O Hf O Hf O Hf O O O O O O Hf O O O O Hf Hf Hf O Hf O O Hf O O O Hf O Hf O O O Hf Hf O O Hf O Hf O O O Hf O Hf O Sr O Ca O Sr O O Ca Sr O Sr O Ca O Ca O", "tags": "0010101011011011001010000001111001010101011010001010001011110011101010112121222212122121111211212112121222112222121121221121221221221121111212111111111111111111", "positions_angstrom": [[5.346, 7.885, 5.726], [6.791, 5.822, 6.127], [6.68, 8.655, 9.675], [0.037, 2.566, 6.942], [7.987, 7.252, 11.627], [3.437, 4.273, 8.361], [9.985, 5.53, 17.276], [1.665, 0.792, 5.974], [4.333, 6.978, 12.364], [7.279, 0.465, 10.827], [1.586, 2.216, 6.736], [7.135, 5.17, 9.994], [1.325, 9.431, 10.46], [2.336, 8.826, 7.472], [7.598, 10.046, 9.518], [1.61, 3.165, 10.128], [7.77, 0.373, 6.575], [4.191, 5.452, 6.103], [6.593, 2.301, 12.676], [1.474, 7.513, 7.949], [4.834, 0.521, 11.738], [8.383, 5.905, 6.396], [7.542, 0.557, 8.17], [5.347, 9.317, 7.923], [9.937, 8.491, 6.186], [5.214, 8.133, 9.037], [2.143, 9.734, 6.111], [0.517, 3.178, 12.426], [2.85, 7.519, 11.839], [9.179, 9.616, 9.623], [10.279, 9.935, 10.772], [5.153, 6.782, 8.122], [8.458, 3.424, 8.262], [3.809, 2.726, 12.866], [2.932, 2.97, 9.176], [2.24, 1.162, 11.653], [5.375, 6.476, 6.525], [8.738, 7.928, 14.101], [8.534, 5.994, 8.021], [5.01, 8.04, 13.342], [9.028, 3.075, 6.764], [6.669, 10.212, 13.363], [9.668, 4.77, 10.23], [8.937, 9.77, 6.276], [1.078, 4.141, 15.782], [9.098, 7.178, 5.65], [3.725, 9.862, 5.67], [1.899, 6.135, 7.169], [9.829, 9.169, 12.11], [8.52, 4.809, 9.132], [9.27, 7.691, 12.628], [2.922, 4.879, 6.93], [5.168, 9.394, 6.294], [10.449, 7.977, 7.641], [5.566, 9.331, 14.259], [0.84, 8.941, 5.407], [3.908, 8.638, 9.852], [10.349, 1.06, 10.878], [6.417, 8.667, 15.434], [0.969, 2.148, 11.321], [6.382, 10.398, 5.861], [2.355, 1.893, 8.123], [2.468, 8.316, 10.462], [4.074, 2.467, 10.196], [6.403, 0.775, 12.153], [8.192, 1.866, 6.067], [3.754, 1.694, 11.623], [2.261, 3.598, 6.138], [1.792, 7.156, 9.5], [8.988, 4.465, 5.912], [10.541, 5.433, 15.684], [6.9, 6.133, 11.27], [4.349, 2.059, 22.874], [1.326, 0.098, 15.888], [3.06, 3.812, 23.244], [5.853, 7.563, 17.694], [1.683, 3.811, 21.774], [0.561, 9.062, 21.478], [8.341, 5.554, 21.284], [8.335, 9.056, 21.283], [4.286, 10.197, 14.668], [4.346, 9.059, 22.875], [9.293, 5.13, 14.734], [5.814, 5.56, 21.476], [5.5, 7.309, 23.295], [1.942, 3.777, 19.649], [3.087, 9.06, 21.292], [5.38, 3.861, 13.289], [4.602, 6.759, 16.354], [0.74, 3.716, 17.926], [7.216, 0.339, 19.697], [8.305, 7.308, 23.236], [4.653, 1.771, 17.422], [4.405, 3.958, 18.91], [1.682, 7.312, 21.776], [9.692, 7.183, 19.281], [3.054, 0.31, 23.246], [3.365, 9.106, 19.228], [4.474, 7.242, 19.162], [4.351, 5.559, 22.872], [10.005, 8.996, 17.506], [6.934, 3.811, 21.769], [4.524, 0.368, 19.588], [10.746, 7.312, 23.299], [5.502, 3.81, 23.297], [3.057, 7.312, 23.248], [10.086, 2.022, 17.569], [2.085, 5.556, 17.748], [9.594, 9.059, 22.867], [3.091, 5.563, 21.291], [0.564, 2.062, 21.478], [5.81, 9.062, 21.479], [2.078, 2.137, 17.639], [9.596, 2.061, 22.868], [5.937, 0.345, 18.11], [0.764, 0.301, 17.812], [5.497, 0.311, 23.299], [3.439, 2.117, 19.127], [8.304, 0.312, 23.232], [10.744, 0.31, 23.296], [0.707, 7.274, 17.957], [4.645, 9.29, 17.591], [8.307, 3.813, 23.245], [7.115, 5.856, 17.431], [6.927, 0.311, 21.767], [8.338, 2.068, 21.284], [8.637, 9.022, 19.187], [0.566, 5.562, 21.483], [10.748, 3.809, 23.298], [1.996, 0.293, 19.518], [1.681, 0.311, 21.774], [9.596, 5.558, 22.87], [9.715, 0.264, 19.311], [9.699, 3.902, 19.223], [6.93, 7.311, 21.766], [7.158, 7.326, 19.594], [3.323, 5.564, 19.289], [2.022, 8.864, 17.75], [1.916, 7.297, 19.676], [3.089, 2.057, 21.292], [8.349, 5.541, 19.089], [5.811, 2.062, 21.479], [8.612, 2.047, 19.099], [7.224, 3.82, 19.534], [1.335, 5.348, 11.224], [1.003, 6.798, 15.679], [3.107, 5.402, 15.63], [5.255, 3.984, 15.159], [7.141, 6.343, 14.981], [7.275, 9.188, 17.709], [6.838, 5.182, 12.625], [2.818, 8.823, 15.727], [3.012, 1.711, 15.397], [5.357, 6.738, 11.078], [8.685, 9.759, 15.549], [7.365, 1.746, 17.53], [9.181, 4.397, 12.623], [10.331, 6.511, 12.455], [6.059, 3.639, 17.418], [4.038, 5.548, 13.053]]}, "run_times": ["melt and quench of 2 cells with the learned potential PET-MAD, 64 runs (160 atoms): 1,929 to 5,325 s each on 4 vCPUs (AMD EPYC, Intel Xeon).", "r²SCAN relaxation, 127 runs (160 atoms): 106 to 887 s each on 16 vCPUs (AMD EPYC, Intel Xeon).", "HSE06 single point, 4 runs (160 atoms): 398 to 723 s each on 16 vCPUs (AMD EPYC, Intel Xeon)."]}